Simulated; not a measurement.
{"formula": "HfNiCuAl", "space_group": "P-6m2", "property": "optical response and colour of a metal", "method": {"name": "r²SCAN", "program": "dft", "known_error": "In our tests on 21 metals, its reflectance near 633 nm missed the measured one by 4 percentage points in the median, but by 19 to 28 in copper, TiN and AuAl₂, and in an earlier test by 38 in VN."}, "notes": ["The spectrum is that of independent particles, without local fields or spin–orbit coupling. The free electrons' damping isn't calculated, but taken as 0.1 eV. The transitions between bands are smeared by 0.1 eV, and their lifetimes, which would smooth peaks and dips, are left out.", "A reflectance is a flat surface's at normal incidence, and the colour is that of its mirror reflection in daylight. They and ε are means over polarisations. The film is free-standing and has that mean ε, and the sunlight is AM1.5G. The sphere is far smaller than the wavelength, and a value for a range is a mean over photon energy. The dip is the lowest clear local minimum from 390 to 750 nm, and its place is only rough.", "r²SCAN puts the filled d bands of Cu too high, so any transitions from them begin too low, in a true metal by some tenths of an eV.", "The lowest plasmon is taken as the first energy at which ε₁ rises through zero with an ε₂ under 2, or under 5 if that zero is sharp. The strongest peak of energy loss can lie far higher. Over 8 eV ε₁ often grazes zero, so the plasmon can be many eV wide, and another zero could have counted. Its energy hasn't been tested against measurement."], "caution": "The crystal's structure or ground state is in some doubt; see the notes after the results.", "values": {"unscreened_plasma_energy_of_free_electrons_eV": 3.5, "least_unscreened_plasma_energy_over_polarisations_eV": 2.02, "polarisation_of_plasmon_and_onset": "across c", "lowest_plasmon_eV": 15.28, "interband_onset_eV": null, "reflectance_percent": {"450 nm": 47, "550 nm": 46, "633 nm": 44, "650 nm": 44}, "permittivity_at_633_nm": {"ε1": 8.3, "ε2": 16}, "dip_in_reflectance": {"wavelength_nm": 740, "reflectance_percent": 40}, "interband_ε2": {"0.5 eV": 57, "0.75 eV": 51, "1 eV": 24, "1.25 eV": 13, "1.5 eV": 14, "2 eV": 16, "3 eV": 16, "5 eV": 10}, "colour_CIELAB": {"L*": 73, "a*": 0, "b*": -1, "C*": 1}, "sunlight_absorbed_by_an_opaque_piece_percent": 49, "daylight_through_a_10_nm_film_percent": 27, "width_of_hyperbolic_range_eV": 0.0, "absorption_of_a_small_sphere_in_water_um2_per_um3": {"400 to 700 nm": 13, "700 to 1350 nm": 7.9}, "mean_interband_ε2_from_800_to_2500_nm": 31}, "structure": {"cell": {"a": 4.118, "c": 7.943}, "sites": [["Hf", "1a", 0, 0, 0], ["Hf", "1d", "1/3", "2/3", 0.5], ["Ni", "2g", 0, 0, 0.3315], ["Cu", "2h", "1/3", "2/3", 0.1628], ["Al", "2i", "2/3", "1/3", 0.2574]], "relaxed_in": "r²SCAN", "starting_structure": "a calculated one from the Open Quantum Materials Database"}, "ground_state": {"method": "r²SCAN", "program": "dft", "energy_above_hull_meV_per_atom": 18, "magnetic_order": "none"}, "notes_on_the_results": {"notes": ["The free electrons' plasma energy is 3.50 eV (4.0 across c and 2.0 along c). The plasmon is given for light polarised across c, where the crystal conducts best. That polarisation's ε₁ first rises through zero at 1.40 eV, but with an ε₂ of 10 that is too damped to count as a plasmon. The lowest zero that is sharp, or has little loss, is the plasmon at 15.28 eV.", "Up to 8 eV, the mean ε₂ of the transitions between bands has local peaks of 67 at 0.6 eV and 17 at 2.3 eV. For light polarised across c, the ε₂ of the transitions between bands is already over 1 at 0.3 eV, the lowest energy that is looked at, so no onset is given. A clear window, in which it stays under 1 just above the plasmon, is looked for only where the plasmon lies under 5 eV.", "Between 0.5 and 5 eV, a small sphere of it in water absorbs with its most prominent peak at 1.34 eV, where its cross-section for each volume is 11 μm² per μm³ and ε is −2.4 + 10i for the polarisation that absorbs most. By 5 eV that cross-section has risen further, to 50. The sphere's plasmon needs ε₁ near −3.5 and a small ε₂.", "From 3.36 eV to 4.66 eV, ε₁ is negative for one polarisation and positive for another, and that is the widest of several such stretches. But to count as hyperbolic it has to be larger in size than ε₂ in both, and no such range is 0.05 eV wide. Within that stretch it comes nearest at 3.78 eV, where ε is 3.8 + 13i across c and −4.7 + 16i along c.", "The remaining notes are on the crystal's structure and ground state.", "Another structure of this formula, one from Alexandria in space group F-43m, lies 6 meV per atom below the crystal."]}, "run_times": {"this_property": ["r²SCAN single point with independent-particle optics (8 atoms, 726 k-points, 124 bands, k·p interpolation between the k-points): 52 s on 4 vCPUs (AMD EPYC)."]}}